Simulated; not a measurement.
{"formula": "BaSrZnO3", "space_group": "Cmcm", "property": "electric field gradients and quadrupole couplings", "method": {"name": "r²SCAN", "program": "dft", "known_error": "In our tests on 74 crystals, 83 quadrupole couplings of various elements lay typically 10% from the measured ones, and within 25% four times in five, though small ones can be far off."}, "notes": ["The gradients are for atoms at rest. Vzz is the tensor's principal value of largest size. A coupling is the size of eQVzz/h, for the isotope's tabulated quadrupole moment Q (Stone, IAEA, INDC(NDS)-0833, 2021). A site's number counts its element's sites in the structure's order.", "The remaining notes are on the crystal's structure and ground state.", "The gap in r²SCAN is typically 20 to 30% too narrow, by our tests."], "structure": {"cell": {"a": 3.561, "b": 11.847, "c": 10.128}, "sites": [["Ba", "4c", 0, 0.242, 0.25], ["Sr", "4a", 0, 0, 0], ["Zn", "4c", 0, 0.517, 0.25], ["O", "4c", 0, 0.9285, 0.25], ["O", "8f", 0, 0.3805, 0.6009]], "relaxed_in": "r²SCAN", "starting_structure": "a calculated one from the Alexandria database"}, "values": {"sites": {"Ba": {"Vzz_1e21_V_per_m2": 7.07, "asymmetry": 0.33, "isotope": "137Ba", "quadrupole_coupling_size_MHz": 40.4, "highest_NQR_line_MHz": 20.5}, "Sr": {"Vzz_1e21_V_per_m2": 10.3, "asymmetry": 0.24, "isotope": "87Sr", "quadrupole_coupling_size_MHz": 75.8, "highest_NQR_line_MHz": 12.6}, "Zn": {"Vzz_1e21_V_per_m2": -3.85, "asymmetry": 0.23, "Vzz_axis": "along c", "isotope": "67Zn", "quadrupole_coupling_size_MHz": 11.4, "highest_NQR_line_MHz": 3.37}, "O1": {"Vzz_1e21_V_per_m2": 6.81, "asymmetry": 0.34, "isotope": "17O", "quadrupole_coupling_size_MHz": 4.21, "highest_NQR_line_MHz": 1.24}, "O2": {"Vzz_1e21_V_per_m2": 6.4, "asymmetry": 0.08, "isotope": "17O", "quadrupole_coupling_size_MHz": 3.96, "highest_NQR_line_MHz": 1.19}}}, "ground_state": {"method": "r²SCAN", "program": "dft", "energy_above_hull_meV_per_atom": 88, "magnetic_order": "none"}, "run_times": {"this_property": ["r²SCAN single point with electric field gradients (12 atoms, 192 k-points): 18 s on 4 vCPUs (AMD EPYC)."]}}